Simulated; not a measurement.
{"formula": "CsAgCl2", "space_group": "Cmcm", "property": "point defect", "of": {"defect": "Ag on Cs's site"}, "method": {"name": "r²SCAN+rVV10 supercell at one k-point, searched from several starting structures in PBEsol, corrected for its size, and set against HSE06's band edges", "program": "VASP 6.6.1, with our DFT code for the band edges and the permittivity, and pydefect 0.10.1 for the correction"}, "notes": ["Charges from +2 to −2 were calculated, in a supercell of 48 atoms whose images lie 11.2 Å apart. There, at one mean-value k-point, away from Γ, VASP relaxed 16 defect structures with PBEsol, and then, with r²SCAN+rVV10, the best at each charge that the defect held. A relaxation stops, often at its first step in the second functional, once it is predicted to gain under 4 meV more in the first or 8 meV in the second, and that gain is counted. One that runs out of steps may have up to 50 meV left. The size correction (after Kumagai and Oba) uses a static permittivity of 6.0 to 9.3 by axis.", "An electron that might trap itself beside it wasn't sought. Only the nearest neighbours are listed, so longer bonds may be left out.", "The remaining notes are on the crystal's structure and ground state.", "r²SCAN+rVV10 puts Cu's and Ag's filled d levels too high, so such a compound's gap is typically 1 to 2 eV too narrow, and can close."], "caution": "Some of these results are doubtful; see the notes after them.", "values": {"stable_charges": null, "transition_levels": null, "formation_energy_with_fermi_level_at_valence_band_top_eV": null, "formation_energy_with_fermi_level_in_mid_gap_eV": null}, "structure": {"cell": {"a": 4.348, "b": 19.109, "c": 5.576}, "sites": [["Cs", "4c", 0, 0.0838, 0.25], ["Ag", "4c", 0, 0.3007, 0.25], ["Cl", "4c", 0, 0.4325, 0.25], ["Cl", "4c", 0, 0.724, 0.25]], "relaxed_in": "r²SCAN+rVV10", "starting_structure": "a measured one from the Crystallography Open Database"}, "ground_state": {"method": "r²SCAN+rVV10", "program": "our DFT code", "energy_above_hull_meV_per_atom": 0, "magnetic_order": "none"}, "notes_on_the_results": {"notes": ["The band edges are HSE06's, by our DFT code, 3.8 eV apart. Aligned by the mean electrostatic potential, HSE06's valence-band top lies 0.69 eV below r²SCAN+rVV10's, and its conduction-band bottom 0.35 eV above r²SCAN+rVV10's, whose gap is 2.76 eV with the supercell's settings. Unless it is said below, a deep level stays put while those edges move, so its depth changes by that edge's shift.", "The defect's levels aren't settled, since at a charge of −2 the whole cell rearranged. Started from the same rearrangement, the perfect supercell gains nothing that matters in PBEsol, so the rearrangement is the defect's own, and reaches too far for this cell.", "The study goes on without counting those runs of the defect, so none of the numbers below is settled. That leaves no calculated state at a charge of −2, though one there may be stable. It may lie far lower, so any formation energy below may be far too high, and any charge beyond those that were calculated is a guess. As the Fermi level rises through the gap, the defect's charge goes from +1 to 0, then −1. (+1/0) lies 0.53 eV above the valence-band top and 3.26 eV below the conduction-band bottom: its hole traps itself on a single Ag (one with 5 Cl neighbours). That comes from the closed shell's own orbital, counted from the band edge, which avoids the self-interaction that spreads such a carrier. This level moves with that edge, so HSE06's shift is no part of its depth. This study doesn't try the perfect crystal, which may trap a hole as deeply by itself. (0/−1) lies 3.31 eV above the valence-band top and 0.48 eV below the conduction-band bottom.", "At a charge of 0, it has 5 Cl at 2.59 to 3.06 Å and 3 Ag at 2.89 to 3.41 Å, where Cs had 8 Cl at 3.45 to 3.62 Å and 5 Ag at 4.16 Å (of which 2 Ag are now 4.69 to 4.76 Å away and 4 Cl are now 4.89 to 5.06 Å away), and lies 1.8 Å off the site. At a charge of −1, with one unpaired electron and 37% of the atoms' spin on one Ag, it has 3 Ag at 2.80 to 2.93 Å and 5 Cl at 3.07 to 3.28 Å, where Cs had 8 Cl at 3.45 to 3.62 Å and 5 Ag at 4.16 Å (of which 2 Ag are now 4.80 Å away and 4 Cl are now 4.85 to 5.06 Å away), and lies 1.8 Å off the site. At a charge of +1 the defect has the trapped hole. 55% of its orbital is on one Ag, with 35% in all on four Cl nearby. The Ag's 5 bonds to Cl, of 2.55 to 2.80 Å, change by between −0.23 and +0.17 Å. The Ag moves 0.28 Å relative to those neighbours.", "Formation energy, not settled: 0.66 eV with the Fermi level in mid-gap (0.13 eV at the valence-band top and 0.18 eV at the conduction-band bottom), under the conditions of growth that favour the defect most, with chemical potentials, counted from the elements at 0 K, of −0.15 eV for Ag and −3.53 eV for Cs, in equilibrium with solid AgCl from the Materials Project. Under the conditions that favour it least, it costs 0.09 eV more.", "At a charge of +1 the defect can capture an electron from the conduction-band bottom, which frees 3.26 eV. Its luminescence isn't settled, since its levels aren't, so these numbers are only for information. The atoms then move, by 6.5 amu^½ Å in mass-weighted distance, and give 0.75 eV to phonons, so the emission peaks at 2.51 eV. Of that relaxation, 0.26 eV is the correction for the cell's size, mostly for the ions' polarisation beyond it. The motion and its forces are only those within the cell. By the forces that set off that motion, the phonons' mean energy is 24 meV, and so the Huang–Rhys factor is 32. That makes the band 0.31 eV wide at half its height in the cold, and 0.48 eV at 300 K. The two states' parabolas cross 2.1 eV up, which is the classical barrier to capture without light. Any error in HSE06's gap passes into these energies.", "At a charge of −2 at least one starting structure didn't settle, or rearranged the whole cell, and is left out. Where Ag has a partly filled d or f shell, its levels are less sure, since r²SCAN misplaces such a shell.", "These further numbers aren't settled. A state at a charge of −2 isn't counted, since the whole cell rearranged. If it is counted, then by r²SCAN+rVV10's own states, at +2, +1, 0, −1 and −2, without the trapped one, (0/−2) lies 1.41 eV below the conduction-band bottom."], "on_the_method": {"known_error": "This sort of defect wasn't checked systematically, but donors' levels deeper than 0.1 eV were 0.4 eV from measured ones on average, and anion vacancies' 0.6 eV; formation energies were 0.5 eV off for Schottky and Frenkel pairs, nearly all in halides, and a like calculation of neutral oxygen vacancies was 0.8 eV off."}}, "run_times": {"this_property": ["Our DFT code, r²SCAN single point, 2 runs (8 atoms): 7 s (40 k-points) and 11 s (160 k-points) on 4 vCPUs (AMD EPYC).", "Our DFT code, r²SCAN single point with band energies, 4 runs (8 atoms, 40 k-points): from 6 s (bands at 10 k-points) to 14 s (bands at 76 k-points) on 4 vCPUs (AMD EPYC), summing to 37 s.", "Our DFT code, HSE06 single point with band energies (8 atoms, 48 k-points, bands at 1 k-point): 39 s on 16 vCPUs (Intel Xeon).", "Our DFT code, r²SCAN single point with band energies (8 atoms, 100 k-points, bands at 4 k-points): 12 s on 4 vCPUs (Intel Xeon).", "Our DFT code, r²SCAN DFPT Γ-point phonons, permittivity and Born charges with their ground state (8 atoms, 40 k-points, further k-points of its own for the field's response): 38 s on 16 vCPUs (Intel Xeon).", "pydefect, finite-size charge corrections, 22 runs: 2 to 5 s each on 4 vCPUs (AMD EPYC), summing to 59 s.", "Its runs, timed or not, include those on the perfect crystal, and any on an element, but not those behind its hull of competing phases."]}}